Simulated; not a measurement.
{"property": "adsorption energy", "adsorbate": "NEt3", "adsorbate_name": "triethylamine", "adsorbate_formula": "C6H15N", "surface": "Ru(0001), with a full layer of H in fcc hollows", "series": ["Adsorption of NEt3 on Ru(0001), changing how the surface is ended"], "definition": "The energy of the slab with one adsorbate, less those of the relaxed clean slab and the free adsorbate, so that a negative one means binding. It has no zero-point, thermal or spin–orbit term.", "method": "Plane-wave PAW DFT, with a dipole correction and Gaussian smearing of 0.2 eV, extrapolated to none. r²SCAN+rVV10 relaxed the slabs at a cutoff of 570 eV with a shifted 2×2 mesh, and their energies are single points with a shifted 3×3 mesh. rev-vdW-DF2 and vdW-DF2 each relaxed the lowest structure and its references again, with no search of its own (so a looser form may be lower in it) and with the slab scaled to its own lattice, at 510 eV (570 for vdW-DF2). The free adsorbate is in a box, at Γ with 0.01 eV of smearing, relaxed from a conformer that the learned potential OrbMol chose. The DFT code's cutoffs are the middle of a smooth edge, and its single points have its search for lower electronic states. The slab's runs have no spin.", "slab": "The slab was cut from the bulk crystal, with 4 atomic layers. The lowest 2 are held at the bulk's places. Its cell has 64 Ru and 16 H, and one adsorbate on one side, which is 0.99 per nm².", "search": "The learned potential PET-MAD with D3 and another learned potential proposed poses from 240 starts and 48 further moves. DFT took a few steps in 10 trials, and went on to relax 5. The search was for the whole molecule, and didn't look for its reactions, whose products may lie much lower. Starts were put in contact, so a barrier may lie between the gas and a structure here.", "known_errors": "This sort of face wasn't checked against measurements. On others r²SCAN+rVV10 mostly bound small adsorbates too strongly, with mean errors of 23% for atoms, radicals and CO on bare metals, 31% for other molecules there and 41% on bare conducting compounds. Against the RPA on its own structures, on Cu, Ru, Mo and TiN, r²SCAN+rVV10 bound molecules more strongly by 0.42 eV on average (44%, in 38 cases), and atoms and radicals by 0.45 eV (12%, in 17). rev-vdW-DF2 did so by 21% and 13%. In 70 random cases, two searches that were at least as thorough as this one differed by over 0.05 eV in five (by up to 1.2 eV, or about 50%), and in a sixth only one of them found a minimum with the molecule whole. So a lower structure is missed in a few per cent or more. In 25 cases, 1.3 to 2 times the area moved the energy by 0.02 eV on average (1%), and 0.19 at most. On ten metallic faces two more held layers moved CO's and O's energies by 0.06 eV on average (2%), and by 0.13 at most.", "adsorption_energy_eV": {"r²SCAN+rVV10": -0.69, "rev-vdW-DF2": -0.57, "vdW-DF2": -0.51}, "agreement": "The 3 functionals agree on the sign. They span 0.18 eV, or 26% of r²SCAN+rVV10's value.", "lower_product_from_another_start": {"about": "So in r²SCAN+rVV10 the whole adsorbate is at best metastable. The barrier to this wasn't calculated and may be high, and other products may lie lower.", "binding": "It has become C6H16N (with H from the slab, with no bond to the surface). Within the slab 3 Ru–H bonds opened.", "energy_from_the_same_zero_eV": {"r²SCAN+rVV10": -0.82, "rev-vdW-DF2": -0.69, "vdW-DF2": -0.58}}, "log10_of_the_desorption_rate_per_s": {"about": "Only an estimate, which takes the binding energy for the barrier. Its prefactor of 1e16 per second is assumed, and could be off by two or three powers of ten. Each 0.1 eV of error in the energy is about another, and r²SCAN+rVV10 mostly binds too strongly, so the true rate is probably higher, and may lie outside the range. A reaction may come first.", "150 °C": {"r²SCAN+rVV10": 8, "range_over_the_functionals": [8, 10]}, "300 °C": {"r²SCAN+rVV10": 10, "range_over_the_functionals": [10, 12]}}, "in_r²SCAN+rVV10": {"geometry": {"about": "A bond here is a distance within 0.4 Å of the sum of two covalent radii, or 0.3 Å with H.", "binding": "No atom of it is within bonding distance of the surface, and it has no ordinary hydrogen bond.", "pair_that_comes_nearest_to_a_bond_ang": {"adsorbate H to surface Ru": 2.87}, "height_of_its_lowest_N_over_the_outermost_Ru_ang": 3.51, "its_most_changed_bonds_free_and_adsorbed_ang": {"C–H": [[1.107, 1.094], [1.091, 1.097], [1.091, 1.095], [1.106, 1.103]], "C–C": [[1.519, 1.529], [1.52, 1.517], [1.52, 1.518]]}, "largest_move_in_the_slab_but_for_H_ang": {"Ru": 0.02}, "shortest_distance_to_its_periodic_images_ang": 4.99}, "parts_of_the_energy_eV": {"straining_the_slab": 0.01, "straining_the_adsorbate": 0.09, "between_its_periodic_images_without_the_slab": -0.01, "joining_the_two_in_those_shapes": -0.78}, "rVV10's_term_within_the_whole_eV": -0.55, "bader_charges_e": {"net_on_the_adsorbate's_atoms": 0.06}, "dipole_of_the_free_adsorbate_debye": 0.47, "work_function_clean_and_covered_eV": [5.08, 4.37], "d_band_centre_of_the_clean_site_from_the_fermi_level_eV": {"Ru": -1.82}, "other_relaxed_structures": [{"binding": "No atom of it is within bonding distance of the surface, and it has no ordinary hydrogen bond.", "energy_from_the_same_zero_eV": -0.64}], "structure": {"about": "In Å, from the slab's nearest atom, with z along the outward normal.", "cell_ang": [[10.788, 0.0, 0.0], [-5.394, 9.343, 0.0], [0.0, 0.0, 28.0]], "adsorbate": ["C -1.20 0.36 2.93", "C -0.99 -1.12 3.18", "N 0.18 -1.68 2.49", "C 1.40 -0.90 2.62", "C 1.91 -0.66 4.04", "C 0.41 -3.09 2.81", "C -0.83 -3.97 2.76", "H -0.42 0.98 3.39", "H -2.16 0.66 3.36", "H -1.22 0.58 1.86", "H -0.92 -1.31 4.27", "H -1.87 -1.67 2.82", "H 1.24 0.07 2.13", "H 2.17 -1.41 2.04", "H 1.18 -0.13 4.66", "H 2.81 -0.05 4.01", "H 2.16 -1.60 4.55", "H 0.87 -3.19 3.81", "H 1.15 -3.46 2.09", "H -0.53 -5.02 2.79", "H -1.39 -3.81 1.84", "H -1.49 -3.79 3.60"], "nearest_atoms_of_the_slab": ["H 0.00 0.00 0.00", "H -1.39 -2.35 0.01", "H 1.35 -2.37 0.00", "H -2.72 -4.71 0.01", "H -2.72 -0.03 0.01", "H 0.00 -4.70 0.00", "H 2.69 -0.02 0.00", "H -1.36 2.32 0.01", "H 2.69 -4.70 0.01", "Ru -1.37 -3.91 -1.02", "Ru -1.36 0.76 -1.02", "H 4.04 -2.36 0.02", "H 1.33 2.31 0.02", "Ru 2.68 -1.58 -1.02", "Ru 1.33 -3.91 -1.02", "Ru 1.33 0.76 -1.02", "Ru -0.01 -1.58 -1.00", "H -1.36 -7.03 0.02", "H -4.06 -2.36 0.02", "H -4.06 2.31 0.02", "Ru -2.71 -1.58 -1.02"]}}, "as_the_other_functionals_relaxed_it": {"rev-vdW-DF2": {"lattice_longer_by_percent": 0.5, "distance_from_its_H_to_Ru_ang": 2.92}, "vdW-DF2": {"lattice_longer_by_percent": 3.6, "distance_from_its_H_to_Ru_ang": 3.12}}, "orbital_levels_from_the_vacuum_eV": {"about": "An empty level within 1.2 eV of the vacuum is left out.", "r²SCAN+rVV10": {"free_adsorbate": {"highest_filled": -5.05}}}, "runs_below": "They are those on the slab with its adsorbate, and any that ran out of memory. The references' had like inputs, and are left out with their warnings. The first steps were stopped after six on purpose, which the DFT code can call a failure.", "run_times": ["relaxations with a learned potential, and not DFT (102 atoms): 33 s on one shared H100.", "search for poses with the learned potential PET-MAD-S 1.6.0 and D3 (102 atoms): 1,006 s on 16 vCPUs (Intel Xeon).", "r²SCAN+rVV10 first steps from several poses in the DFT code, 3 runs (102 atoms): 1,842 to 3,675 s each on 8 vCPUs (Intel Xeon).", "r²SCAN+rVV10 relaxation, 4 runs (102 atoms): 72 to 459 s each on 8 vCPUs (AMD EPYC, Intel Xeon).", "r²SCAN+rVV10 single point, 5 runs (102 atoms): 348 to 1,158 s each on 8 vCPUs (AMD EPYC, Intel Xeon).", "rev-vdW-DF2 relaxation, 2 runs (102 atoms): 261 to 287 s each on 8 vCPUs (AMD EPYC).", "rev-vdW-DF2 single point, 2 runs (102 atoms): 176 to 238 s each on 8 vCPUs (Intel Xeon).", "vdW-DF2 relaxation, 2 runs (102 atoms): 685 to 795 s each on 8 vCPUs (AMD EPYC, Intel Xeon).", "vdW-DF2 single point, 2 runs (102 atoms): 122 to 260 s each on 8 vCPUs (AMD EPYC, Intel Xeon)."]}